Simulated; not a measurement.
{"formula": "Na2BaNiH8", "space_group": "P-3m1", "property": "relaxed structure and formation energy", "method": {"name": "r²SCAN", "program": "dft", "known_error": "On compounds other than oxides and halides in our tests, it missed measured formation enthalpies by 0.06 eV per atom and volumes by 1.6% on average. Its competing phases and elements may have used any of our builds. Put on one zero, their energies agreed within 0.13 meV per atom in nine of ten, but about one magnetic run in fifty ended in another state."}, "notes": ["A learned potential took the relaxation's first steps, and DFT finished it. No distortion of lower symmetry was looked for, except any that an order of spins or orbitals brings, so the crystal may be unstable against one.", "The hull is built from a list of measured and predicted phases of these elements, in the same method. Most of those were relaxed by a learned potential and then loosely by DFT, which in a few left the potential's cell as it was.", "In our tests the cohesive energies of 22 transition metals missed by 0.4 eV per atom on average, and a compound carries its elements' errors in proportion.", "The formation energy leaves out zero-point energy, which matters with so much hydrogen.", "A label such as H1 counts that element's sites, in the structure's order.", "Our list of phases has no other structure of this formula, so none was compared."], "values": {"formation_energy_eV_per_atom": -0.319, "energy_above_hull_meV_per_atom": 26, "cohesive_energy_eV_per_atom": 2.61, "band_gap_eV": 1.0, "gap_is_direct": false, "least_direct_gap_eV": 1.92, "density_g_per_cm3": 2.81, "volume_Å3_per_atom": 12.33, "magnetic_order": "none", "dimensions_of_bonding": 3, "is_polar": false, "nearest_neighbours_Å": {"Ni–H": 1.49, "Na–H": 2.16, "Ba–H": 2.84}, "neighbours": {"Na": "10 H (1 at 2.16 and 9 at 2.43 Å)", "Ba": "12 H (6 at 2.84 and 6 at 3.03 Å)", "Ni": "6 H at 1.49 Å [NiH₆ octahedron]", "H1": "1 Na at 2.16 Å and 3 Ba at 2.84 Å", "H2": "1 Ni at 1.49 Å, 3 Na at 2.43 Å and 1 Ba at 3.03 Å"}, "shortest_distances_of_other_pairs_Å": {"Na–Ni": 2.95, "Na–Na": 3.39, "Ba–Ni": 3.65, "Na–Ba": 3.88}, "lowest_mixture_of_other_formulas": [{"formula": "Na2NiH6", "space_group": "Fm-3m", "share_of_atoms": 0.75, "formation_energy_eV_per_atom": -0.247, "structure_is_by_analogy": true}, {"formula": "BaH2", "space_group": "Pnma", "share_of_atoms": 0.25, "formation_energy_eV_per_atom": -0.637, "structure_is_from": "the Materials Project"}], "energy_above_that_mixture_meV_per_atom": 26}, "structure": {"cell": {"a": 4.835, "c": 7.31}, "sites": [["Na", "2d", "1/3", "2/3", 0.369], ["Ba", "1a", 0, 0, 0], ["Ni", "1b", 0, 0, 0.5], ["H", "2d", "1/3", "2/3", 0.0735], ["H", "6i", 0.1436, 0.8564, 0.62]], "relaxed_in": "r²SCAN", "before_relaxation": {"source": "a calculated one from the Alexandria database", "space_group": "P-3m1", "cell": {"a": 4.865, "c": 7.338}, "sites": [["Na", "2d", "1/3", "2/3", 0.366], ["Ba", "1a", 0, 0, 0], ["Ni", "1b", 0, 0, 0.5], ["H", "2d", "1/3", "2/3", 0.0709], ["H", "6i", 0.1444, 0.8556, 0.6211]]}}, "notes_on_the_results": {"notes": ["Through its 10 H, Na shares faces with 3 Na, 3 Ba and 3 Ni, and corners with 6 Na and 3 Ba. Through its 12 H, Ba shares faces with 6 Na and 2 Ni, edges with 6 Ba, and corners with 6 Na. Through its 6 H, Ni shares faces with 6 Na and 2 Ba.", "The formation energy is relative to bcc Na, bcc Ba, ferromagnetic fcc Ni and H₂ molecules.", "No moments survive from a start with parallel spins.", "The band gap is indirect, from Γ to M. The least direct gap lies at M.", "At its size, the gap in r²SCAN is typically 20 to 40% too narrow, by our tests, and can be under half the real one."]}, "run_times": {"relaxation_and_ground_state": ["The learned potential PET-OMat, first guess at the structure, which DFT may not use (12 atoms): 11 s on 4 vCPUs (AMD EPYC).", "r²SCAN single point, 2 runs (12 atoms): 9 s (288 k-points) and 11 s (75 k-points, spin-polarised) on 4 vCPUs (Intel Xeon).", "r²SCAN relaxation (12 atoms, 75 k-points, 6 steps): 14 s on 4 vCPUs (Intel Xeon).", "r²SCAN single point with band energies (12 atoms, 240 k-points, bands at 117 k-points): 6 s on 16 vCPUs (Intel Xeon).", "r²SCAN single point with band energies (12 atoms, 240 k-points, bands at 19 k-points): 8 s on 4 vCPUs (Intel Xeon).", "Together these used 5.1 vCPU-minutes."]}}